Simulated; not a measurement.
{"series": "Ions by the loss of X from Sb(iPr)X2, in the gas", "what_changes": "the ligand X", "about": "These values are gathered from the members' own records, and the series may have further members that aren't given here. A pair of members is compared in the methods that have both. The methods disagree on it if two put it in opposite orders, each by more than any stated margin, and it's otherwise too close to tell if one is within that margin. Signs are counted likewise. A percentage is null where the mean size is within the margin. Agreement between methods doesn't show that they're right.", "quantities": [{"quantity": "the threshold at 0 K of dissociative attachment, with the electron on what is lost, in eV", "methods_and_checks": ["A threshold is the least energy that an electron has to bring for the parts at rest, with no barrier or resonance calculated, and a negative one means that the step gives out energy. Single points in PySCF, in a triple-zeta basis with diffuse functions (quadruple zeta for CCSD(T)), on ωB97X-D3(BJ) structures, with a shared spin–orbit shift and, unless the value is vertical, zero-point energy. A member may never have been made. Each ion has the lowest form that any start reached. Other isomers weren't searched for, and may lie lower. Thresholds of attachment aren't checked against measurements."], "members": [{"member": "e⁻ + SbH2(iPr) → SbH(iPr) + H⁻ (X = H)", "ωB97M-V": 2.02, "PBE0-D3(BJ)": 2.13, "r²SCAN-D4": 2.05, "B2GP-PLYP-D3(BJ)": 2.2, "CCSD(T)": 2.07}, {"member": "e⁻ + SbMe2(iPr) → SbMe(iPr) + CH3⁻ (X = Me)", "ωB97M-V": 2.49, "PBE0-D3(BJ)": 2.56, "r²SCAN-D4": 2.44, "B2GP-PLYP-D3(BJ)": 2.52, "CCSD(T)": 2.47}, {"member": "e⁻ + Sb(iPr)Cl2 → Sb(iPr)Cl + Cl⁻ (X = Cl)", "ωB97M-V": -0.12, "PBE0-D3(BJ)": -0.05, "r²SCAN-D4": -0.09, "B2GP-PLYP-D3(BJ)": -0.07, "CCSD(T)": -0.06}], "agreement": {"margin": 0.05, "all methods": {"on_each_member's_sign": {"agree": 2, "disagree": 0, "too_close_to_tell": 1}, "on_each_pair's_order": {"agree": 3, "disagree": 0}}, "PBE0-D3(BJ) against ωB97M-V": {"on_each_member's_sign": {"agree": 2, "disagree": 0, "too_close_to_tell": 1}, "on_each_pair's_order": {"agree": 3, "disagree": 0}, "mean_difference": 0.0833, "mean_absolute_difference_as_percent_of_the_mean_size": 5.4, "mean_absolute_difference_in_changes_between_members_as_percent_of_their_mean_size": 1.5}, "r²SCAN-D4 against ωB97M-V": {"on_each_member's_sign": {"agree": 3, "disagree": 0}, "on_each_pair's_order": {"agree": 3, "disagree": 0}, "mean_difference": 0.00333, "mean_absolute_difference_as_percent_of_the_mean_size": 2.4, "mean_absolute_difference_in_changes_between_members_as_percent_of_their_mean_size": 3.1}, "B2GP-PLYP-D3(BJ) against ωB97M-V": {"on_each_member's_sign": {"agree": 3, "disagree": 0}, "on_each_pair's_order": {"agree": 3, "disagree": 0}, "mean_difference": 0.0867, "mean_absolute_difference_as_percent_of_the_mean_size": 5.6, "mean_absolute_difference_in_changes_between_members_as_percent_of_their_mean_size": 5.7}, "CCSD(T) against ωB97M-V": {"on_each_member's_sign": {"agree": 3, "disagree": 0}, "on_each_pair's_order": {"agree": 3, "disagree": 0}, "mean_difference": 0.03, "mean_absolute_difference_as_percent_of_the_mean_size": 2.8, "mean_absolute_difference_in_changes_between_members_as_percent_of_their_mean_size": 3.1}}}, {"quantity": "the threshold at 0 K of dissociative ionisation, in eV", "methods_and_checks": ["A threshold is the least energy that an electron has to bring for the parts at rest, with no barrier or resonance calculated, and a negative one means that the step gives out energy. Single points in PySCF, in a triple-zeta basis with diffuse functions (quadruple zeta for CCSD(T)), on ωB97X-D3(BJ) structures, with a shared spin–orbit shift and, unless the value is vertical, zero-point energy. A member may never have been made. Each ion has the lowest form that any start reached. Other isomers weren't searched for, and may lie lower. The check that follows covers only the members that are marked as within it. On 16 measured thresholds of dissociative ionisation (of halomethanes, three hydrides and three carbonyls), ωB97M-V is off by a mean of 0.25 eV (2.1%), which passes the limit of 3% that was set beforehand, as do its trends."], "members": [{"member": "e⁻ + SbH2(iPr) → SbH(iPr)⁺ (rearranged) + H + 2 e⁻ (X = H)", "note": "SbH(iPr)⁺ has 1 new Sb–C contact at a bonding distance (2.47 Å). So this value isn't comparable with an intact ion's.", "ωB97M-V": 10.38, "PBE0-D3(BJ)": 10.29, "r²SCAN-D4": 10.37, "B2GP-PLYP-D3(BJ)": 10.31, "CCSD(T)": 10.43}, {"member": "e⁻ + SbMe2(iPr) → SbMe(iPr)⁺ + CH3 + 2 e⁻ (X = Me)", "ωB97M-V": 9.75, "PBE0-D3(BJ)": 9.67, "r²SCAN-D4": 9.57, "B2GP-PLYP-D3(BJ)": 9.7, "CCSD(T)": 9.79}, {"member": "e⁻ + Sb(iPr)Cl2 → Sb(iPr)Cl⁺ + Cl + 2 e⁻ (X = Cl)", "ωB97M-V": 11.16, "PBE0-D3(BJ)": 11.13, "r²SCAN-D4": 11.18, "B2GP-PLYP-D3(BJ)": 11.13, "CCSD(T)": 11.18}], "agreement": {"margin": 0.05, "all methods": {"on_each_member's_sign": {"agree": 3, "disagree": 0}, "on_each_pair's_order": {"agree": 3, "disagree": 0}}, "PBE0-D3(BJ) against ωB97M-V": {"on_each_member's_sign": {"agree": 3, "disagree": 0}, "on_each_pair's_order": {"agree": 3, "disagree": 0}, "mean_difference": -0.0667, "mean_absolute_difference_as_percent_of_the_mean_size": 0.6, "mean_absolute_difference_in_changes_between_members_as_percent_of_their_mean_size": 4.3}, "r²SCAN-D4 against ωB97M-V": {"on_each_member's_sign": {"agree": 3, "disagree": 0}, "on_each_pair's_order": {"agree": 3, "disagree": 0}, "mean_difference": -0.0567, "mean_absolute_difference_as_percent_of_the_mean_size": 0.7, "mean_absolute_difference_in_changes_between_members_as_percent_of_their_mean_size": 14.2}, "B2GP-PLYP-D3(BJ) against ωB97M-V": {"on_each_member's_sign": {"agree": 3, "disagree": 0}, "on_each_pair's_order": {"agree": 3, "disagree": 0}, "mean_difference": -0.05, "mean_absolute_difference_as_percent_of_the_mean_size": 0.5, "mean_absolute_difference_in_changes_between_members_as_percent_of_their_mean_size": 2.8}, "CCSD(T) against ωB97M-V": {"on_each_member's_sign": {"agree": 3, "disagree": 0}, "on_each_pair's_order": {"agree": 3, "disagree": 0}, "mean_difference": 0.0367, "mean_absolute_difference_as_percent_of_the_mean_size": 0.4, "mean_absolute_difference_in_changes_between_members_as_percent_of_their_mean_size": 2.1}}}, {"quantity": "the threshold at 0 K of dissociative attachment, with the electron on what remains, in eV", "methods_and_checks": ["A threshold is the least energy that an electron has to bring for the parts at rest, with no barrier or resonance calculated, and a negative one means that the step gives out energy. Single points in PySCF, in a triple-zeta basis with diffuse functions (quadruple zeta for CCSD(T)), on ωB97X-D3(BJ) structures, with a shared spin–orbit shift and, unless the value is vertical, zero-point energy. A member may never have been made. Each ion has the lowest form that any start reached. Other isomers weren't searched for, and may lie lower. Thresholds of attachment aren't checked against measurements."], "members": [{"member": "e⁻ + SbH2(iPr) → SbH(iPr)⁻ + H (X = H)", "ωB97M-V": 1.61, "PBE0-D3(BJ)": 1.58, "r²SCAN-D4": 1.6, "B2GP-PLYP-D3(BJ)": 1.58, "CCSD(T)": 1.57}, {"member": "e⁻ + SbMe2(iPr) → SbMe(iPr)⁻ + CH3 (X = Me)", "ωB97M-V": 1.58, "PBE0-D3(BJ)": 1.58, "r²SCAN-D4": 1.41, "B2GP-PLYP-D3(BJ)": 1.55, "CCSD(T)": 1.5}, {"member": "e⁻ + Sb(iPr)Cl2 → Sb(iPr)Cl⁻ + Cl (X = Cl)", "ωB97M-V": 2.0, "PBE0-D3(BJ)": 2.09, "r²SCAN-D4": 2.13, "B2GP-PLYP-D3(BJ)": 2.03, "CCSD(T)": 1.96}], "agreement": {"margin": 0.05, "all methods": {"on_each_member's_sign": {"agree": 3, "disagree": 0}, "on_each_pair's_order": {"agree": 2, "disagree": 0, "too_close_to_tell": 1}}, "PBE0-D3(BJ) against ωB97M-V": {"on_each_member's_sign": {"agree": 3, "disagree": 0}, "on_each_pair's_order": {"agree": 2, "disagree": 0, "too_close_to_tell": 1}, "mean_difference": 0.02, "mean_absolute_difference_as_percent_of_the_mean_size": 2.3, "mean_absolute_difference_in_changes_between_members_as_percent_of_their_mean_size": 28.6}, "r²SCAN-D4 against ωB97M-V": {"on_each_member's_sign": {"agree": 3, "disagree": 0}, "on_each_pair's_order": {"agree": 2, "disagree": 0, "too_close_to_tell": 1}, "mean_difference": -0.0167, "mean_absolute_difference_as_percent_of_the_mean_size": 6.0, "mean_absolute_difference_in_changes_between_members_as_percent_of_their_mean_size": 71.4}, "B2GP-PLYP-D3(BJ) against ωB97M-V": {"on_each_member's_sign": {"agree": 3, "disagree": 0}, "on_each_pair's_order": {"agree": 2, "disagree": 0, "too_close_to_tell": 1}, "mean_difference": -0.01, "mean_absolute_difference_as_percent_of_the_mean_size": 1.7, "mean_absolute_difference_in_changes_between_members_as_percent_of_their_mean_size": 14.3}, "CCSD(T) against ωB97M-V": {"on_each_member's_sign": {"agree": 3, "disagree": 0}, "on_each_pair's_order": {"agree": 2, "disagree": 0, "too_close_to_tell": 1}, "mean_difference": -0.0533, "mean_absolute_difference_as_percent_of_the_mean_size": 3.1, "mean_absolute_difference_in_changes_between_members_as_percent_of_their_mean_size": 9.5}}}]}